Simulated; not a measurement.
{"formula": "RhNb3Se6", "space_group": "P6_322", "property": "plasma frequency and Fermi velocity", "method": {"name": "r²SCAN", "program": "The DFT code and BoltzTraP2 26.3.1", "known_error": "In our tests on 28 metals, its plasma frequencies missed the measured ones by 13% in the median and were mostly too high, most of all in the magnets Fe and FeSn, at 1.7 and 2.6 times the measured."}, "notes": ["BoltzTraP2 interpolated the bands from 135 irreducible k-points. The sums over the Fermi surface are at 300 K, without spin–orbit coupling. The plasma frequency is Drude's, unscreened. All electrons are taken to have one mean free path λ, which isn't calculated. Correlations that make electrons heavier are left out."], "structure": {"cell": {"a": 6.042, "c": 12.601}, "sites": [["Rh", "2c", "1/3", "2/3", 0.25], ["Nb", "2a", 0, 0, 0], ["Nb", "4f", "1/3", "2/3", 0.5008], ["Se", "12i", 0.0045, 0.3331, 0.8681]], "relaxed_in": "r²SCAN", "starting_structure": "a calculated one from the Materials Project"}, "values": {"plasma_frequency_eV": 1.36, "rms_fermi_velocity_1e5_m_per_s": 1.86, "resistivity_times_mean_free_path_1e-16_ohm_m2": 55.3, "lowest_plasma_frequency_eV": 1.18, "highest_plasma_frequency_eV": 1.67, "resistivity_times_mean_free_path_along_best_axis_1e-16_ohm_m2": 41.9, "resistivity_times_mean_free_path_along_worst_axis_1e-16_ohm_m2": 65.9}, "ground_state": {"method": "r²SCAN", "program": "dft", "energy_above_hull_meV_per_atom": 26, "magnetic_order": "none"}, "notes_on_the_results": {"notes": ["The plasma frequency is 1.18 eV in the ab plane and 1.67 along c, with a root mean square of 1.36. On their own k-mesh, these sums have 0.41 states per eV and atom at the Fermi level.", "The resistivity times λ is 65.9 × 10⁻¹⁶ Ω m² in the ab plane and 41.9 along c, with a harmonic mean of 55.3."]}, "run_times": {"this_property": ["r²SCAN single point with band energies, 5 runs (20 atoms, 196 k-points): from 19 s (bands at 30 k-points) to 2.7 min (bands at 320 k-points) on 16 vCPUs, summing to 6.3 min.", "BoltzTraP2, band interpolation and Boltzmann transport, 3 runs (20 atoms, 7 bands): from 4 s (30 irreducible k-points) to 5 s (135 irreducible k-points) on 4 vCPUs (AMD EPYC), summing to 13 s.", "Together these used 1.7 vCPU-hours."]}}